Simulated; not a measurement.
{"formula": "Sr3InAs3", "space_group": "Cmce", "property": "relaxed structure and formation energy", "method": {"name": "r²SCAN+rVV10", "program": "dft"}, "notes": ["A learned potential took the relaxation's first steps, and DFT finished it. No distortion of lower symmetry was looked for, except any that an order of spins or orbitals brings, so the crystal may be unstable against one.", "The hull is built from a list of measured and predicted phases of these elements, in the same method. Most of those were relaxed by a learned potential and then loosely by DFT, which in a few left the potential's cell as it was.", "A label such as Sr1 counts that element's sites, in the structure's order.", "The formation energy is relative to fcc Sr (ferromagnetic in r²SCAN+rVV10, unlike the real metal; the moments lower that metal by about 8 meV per Sr atom), fcc In and grey As."], "caution": "Some of these results are doubtful; see the notes after them.", "structure": {"cell": {"a": 19.459, "b": 6.799, "c": 12.794}, "sites": [["Sr", "8f", 0, 0.1735, 0.1476], ["Sr", "16g", 0.1778, 0.1832, 0.8688], ["In", "8d", 0.4112, 0, 0], ["As", "8f", 0, 0.2211, 0.3906], ["As", "16g", 0.162, 0.2245, 0.6249]], "relaxed_in": "r²SCAN+rVV10", "before_relaxation": {"source": "a guess, made by putting other elements into another crystal's structure, and relaxing or resizing it with learned potentials", "space_group": "Cmce", "cell": {"a": 19.6, "b": 6.767, "c": 12.898}, "sites": [["Sr", "8f", 0, 0.1744, 0.1479], ["Sr", "16g", 0.1785, 0.1864, 0.8691], ["In", "8d", 0.4119, 0, 0], ["As", "8f", 0, 0.2193, 0.3905], ["As", "16g", 0.1614, 0.2223, 0.6253]]}}, "values": {"formation_energy_eV_per_atom": -1.173, "energy_above_hull_meV_per_atom": 46, "cohesive_energy_eV_per_atom": 3.7, "band_gap_eV": 0.86, "gap_is_direct": true, "least_direct_gap_eV": 0.86, "density_g_per_cm3": 4.73, "volume_Å3_per_atom": 30.23, "magnetic_order": "none", "dimensions_of_bonding": 3, "is_polar": false, "nearest_neighbours_Å": {"In–As": 2.63, "Sr–As": 3.11}, "neighbours": {"Sr1": "6 As at 3.11 to 3.76 Å and 2 In at 3.39 Å [SrAs₆ octahedron, uneven bonds, angles 70 to 105°]", "Sr2": "6 As at 3.13 to 3.69 Å and 1 In at 3.23 Å [SrAs₆ octahedron, uneven bonds, angles 75 to 101°]", "In": "4 As (2 at 2.63 and 2 at 2.68 Å) and 4 Sr (2 at 3.23 and 2 at 3.39 Å) [InAs₄ tetrahedron, angles 100 to 114°]", "As1": "2 In at 2.68 Å (80° apart) and 6 Sr at 3.11 to 3.76 Å", "As2": "1 In at 2.63 Å and 6 Sr at 3.13 to 3.69 Å"}, "shortest_distances_of_other_pairs_Å": {"In–In": 3.46}, "lowest_mixture_of_other_formulas": [{"formula": "Sr11InAs9", "space_group": "Iba2", "share_of_atoms": 0.5, "formation_energy_eV_per_atom": -1.333, "structure_is_by_analogy": true}, {"formula": "Sr3In2As4", "space_group": "Pnnm", "share_of_atoms": 0.482, "formation_energy_eV_per_atom": -1.067, "structure_is_by_analogy": true}, {"formula": "SrIn2", "space_group": "P6_3/mmc", "share_of_atoms": 0.018, "formation_energy_eV_per_atom": -0.626, "structure_is_from": "the Materials Project"}], "energy_above_that_mixture_meV_per_atom": 19}, "notes_on_the_results": {"notes": ["Through its 6 As, Sr1 shares faces with 2 In, edges with 12 Sr, and corners with 6 Sr (Sr–As–Sr 163 to 174°) and 4 In. Through its 6 As, Sr2 shares a face with 1 In, edges with 12 Sr, and corners with 6 Sr (Sr–As–Sr 157 to 170°) and 4 In. Through its 4 As, In shares faces with 4 Sr, an edge with 1 In, and corners with 12 Sr.", "The crystal lies 46 meV per atom above another structure of this formula, one built by analogy with a form of Sr₃InP₃, in space group Pnma. That structure has a formation energy of −1.219 eV per atom and 29.2 Å³ per atom, and is listed with 28 atoms in its primitive cell. On its own mesh of k-points, that structure's gap is 0.9 eV in r²SCAN+rVV10 (a full calculation, which looks between those k-points, may find it up to 1 eV narrower, or closed).", "The relaxed crystal is itself among the listed phases, one built by analogy with a form of Sr₃AlAs₃.", "No moments survive from a start with parallel spins.", "The band gap is direct, at Γ.", "At its size, the gap in r²SCAN+rVV10 is typically 20 to 40% too narrow, by our tests, and can be under half the real one."], "on_the_method": {"known_error": "On compounds with a large volume per atom in our tests, it missed measured formation enthalpies by 0.06 eV per atom and volumes by 1.7% on average. Its competing phases and elements may have used any of our builds. Put on one zero, their energies agreed within 0.13 meV per atom in nine of ten, but about one magnetic run in fifty ended in another state."}}, "run_times": {"relaxation_and_ground_state": ["The learned potential PET-MAD, first guess at the structure, which DFT may not use (28 atoms): 11 s on 4 vCPUs (Intel Xeon).", "r²SCAN+rVV10 single point, 2 runs (28 atoms): 12 s (12 k-points, spin-polarised) and 19 s (48 k-points) on 16 vCPUs (Intel Xeon).", "r²SCAN+rVV10 relaxation (28 atoms, 24 k-points, 5 steps): 18 s on 16 vCPUs (Intel Xeon).", "r²SCAN+rVV10 single point with band energies, 2 runs (28 atoms, 45 k-points): 11 s (bands at 4 k-points) and 33 s (bands at 49 k-points) on 16 vCPUs (AMD EPYC).", "Together these used 26 vCPU-minutes."]}}